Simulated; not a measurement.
{"formula": "Ba3Au2In4", "space_group": "C2/m", "property": "surface energy and work function", "of": {"face": "(1 0 0)", "termination": "half a plane of In, with Ba at 0.74 Å beneath it as cut"}, "method": {"name": "r²SCAN on a slab", "program": "dft", "known_error": "In our r²SCAN tests, work functions were 0.2 eV too low on average and up to 0.7 (37 faces of 16 crystals), and five elements' mean surface energies within 21% of measurement; compounds' are untested."}, "notes": ["The surface stress is rough: in our test on one face of a metal, it went from 0.8 to 1.9 N/m with the mesh and the thickness.", "The cut leaves half of one plane on each side, and a face that ends in a whole plane can have very different values.", "The cut breaks 14.5 Ba–In (3.53 to 3.79 Å), 8.3 Ba–Au (3.50 Å), 2.1 Au–In (2.99 Å) and 2.1 In–In (3.38 Å) bonds per nm², for the two new faces together.", "The slab is bare and stoichiometric. A learned potential (PET-OMat) chose its cut and starting positions, from which r²SCAN relaxed it, with its middle held. A reconstruction may have been missed, and no other thickness was tried.", "The values leave out spin–orbit coupling."], "values": {"surface_energy_J_per_m2": 0.61, "work_function_eV": 2.62, "tensile_surface_stress_averaged_over_directions_N_per_m": 0.0, "outer_atoms_move_out_from_slab_middle_A": {"In": {"least": -0.55, "greatest": -0.2}}}, "structure": {"cell": {"a": 12.435, "b": 4.909, "c": 9.842, "beta": 111.12}, "sites": [["Ba", "2a", 0, 0, 0], ["Ba", "4i", 0.3137, 0, 0.3625], ["Au", "4i", 0.4017, 0, 0.7329], ["In", "4i", 0.0122, 0, 0.3509], ["In", "4i", 0.2525, 0, 0.9129]], "relaxed_in": "r²SCAN", "starting_structure": "a calculated one from the Alexandria database", "slab": {"atoms": 54, "thickness_A": 17.4, "surface_cell": {"a": 4.91, "b": 19.68, "gamma": 90.0}}}, "ground_state": {"method": "r²SCAN", "program": "dft", "energy_above_hull_meV_per_atom": 36, "magnetic_order": "none"}, "notes_on_the_results": {"notes": ["Another cut of this face gives 0.62 J/m², as the mean of its two sides."]}, "run_times": {"this_property": ["The learned potential PET-OMat, first guess at the structure, which DFT may not use (9 atoms): 10 s on 4 vCPUs (AMD EPYC).", "The learned potential PET-OMat, screening and relaxations of candidate slabs, 3 runs (at most 112 atoms): from 83 s (1 face) to 4.5 min (15 faces) on 16 vCPUs (AMD EPYC), summing to 7.8 min.", "r²SCAN relaxation in a fixed cell, 7 runs (cell with vacuum): from 47 s (18 atoms, 64 k-points, 8 steps) to 6.5 min (54 atoms, 16 k-points, 11 steps) on 16 vCPUs, summing to 21 min.", "r²SCAN single point, 12 runs: from 42 s (18 atoms, 121 k-points, cell with vacuum) to 3.1 min (54 atoms, 36 k-points, cell with vacuum) on 16 vCPUs, summing to 18 min.", "Together these used 13 vCPU-hours.", "These runs were for 7 cuts of its faces together."]}}